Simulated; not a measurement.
{"material": "amorphous C₇₈B₉Si₈N₅ at 3.133 g/cm³", "family": "covalent amorphous films", "design": {"base": "C", "second": "Si", "second_percent": 8, "third": "N", "third_percent": 5, "fourth": "B", "fourth_percent": 9, "packing": 98}, "nominal_atomic_percent": {"B": 9.0, "C": 78.0, "N": 5.0, "Si": 8.0}, "method": "One cell of this glass, which learned potentials quenched from the melt and DFT then relaxed. One cell's values scatter about the glass's. Springs hindered gas molecules from forming while it was hot, and where there is Si they also hinder any O from bonding to C or H. The density is an input. So fast a quench leaves far more dangling bonds than a real film has, and the composition may really crystallise or unmix. VASP then calculated the cells in r²SCAN+rVV10 at one k-point, without spin. A cell counts as relaxed if no force is over 0.15 eV/Å. A learned potential proposes how the ions follow a strain or a field, and directions in which it slides are pinned. That can leave one cell's modulus a fifth too high. The moduli are Voigt's averages, an upper bound. Neighbours are counted within 0.4 Å of the sum of their covalent radii but not across four-membered rings, and their means are over the atoms other than hydrogen. The mean bond length averages each kind of bond's median, and leaves out bonds to hydrogen. The formation energy is from the elements' crystals and molecules, whose runs had their own cutoff and k-meshes, with no correction. The electrons' responses are plain r²SCAN's. The spectrum is of independent electrons on a finer mesh, with the empty bands raised by HSE06's shift. The index is at 633 nm, from ε∞ in a finite field, with that spectrum's dispersion. A defect's absorption can pull a cell's index below √ε∞.", "check_against_measurements": {"summary": "Against measurements on deposited films, at their measured densities, this method's mean error, and its root-mean-square error in a change, were: Young's modulus 15% high and 31% (9 cases, and 4 with no value); index 31% high and 76% (10 cases, and 7 with no value); dielectric constant κ 4% low and 23% (13 cases, and 1 with no value). Over amorphous materials of all sorts, they were 1% high and 2% for 50 bond lengths, and 1% high and 13% for 53 coordination numbers. The index did no better than predicting no change. No formation energy or thermal conductivity was compared.", "properties": {"Young's modulus": {"bar": "missed, with an error in a change of 31%, against a bar of 22% and 143% for predicting no change", "least_change_taken_as_resolved": "37%"}, "dielectric constant κ": {"bar": "missed, with an error in a change of 23%, against a bar of 15% and 40% for predicting no change", "least_change_taken_as_resolved": "27%"}, "mean bond length": {"bar": "missed, with an error in a change of 2.7% among films, against a bar of 2% and 22% for predicting no change", "least_change_taken_as_resolved": "4%"}, "mean coordination number": {"bar": "missed, with an error in a change of 13% (15% among films), against a bar of 10% and 69% for predicting no change", "least_change_taken_as_resolved": "17%"}}, "failed": {"refractive index": "an error in a change of 76%, against a bar of 3.5% and 18% for predicting no change"}}, "atoms_in_the_cell": {"B": 9, "C": 78, "N": 5, "Si": 8}, "density_g_per_cm3": 3.133, "youngs_modulus_gpa": 563.568, "mean_coordination": 3.82, "mean_bond_length_angstrom": 1.601, "formation_energy_ev_per_atom": 0.464, "pressure_gpa": 11.911, "bulk_modulus_gpa": 321.772, "shear_modulus_gpa": 233.247, "failures": [], "structure_from_the_learned_potential": {"cubic_cell_side_angstrom": 8.897, "positions_angstrom": {"B": [[0.237, 3.666, 7.625], [7.839, 8.45, 1.337], [6.892, 7.192, 5.774], [4.704, 7.754, 3.759], [1.413, 4.149, 4.123], [0.903, 7.498, 8.873], [5.296, 2.733, 0.216], [5.41, 0.228, 7.947], [6.278, 2.49, 2.55]], "C": [[8.04, 0.354, 2.68], [2.984, 4.708, 4.367], [5.472, 5.367, 1.406], [1.374, 7.841, 7.35], [2.994, 6.003, 4.98], [5.736, 6.38, 3.695], [6.207, 2.877, 7.743], [8.579, 1.822, 2.64], [7.219, 8.534, 4.937], [6.739, 4.305, 7.848], [4.2, 7.724, 1.414], [5.208, 0.575, 0.506], [5.263, 2.601, 6.655], [7.376, 7.085, 7.311], [1.855, 0.713, 5.184], [0.712, 1.224, 7.394], [5.105, 1.477, 3.059], [3.138, 0.877, 7.328], [4.03, 7.413, 6.653], [1.926, 0.996, 0.641], [5.066, 5.309, 2.781], [7.328, 1.889, 7.755], [6.896, 7.178, 2.961], [8.46, 6.099, 7.326], [5.474, 8.488, 1.569], [5.538, 0.059, 2.991], [6.095, 6.583, 8.102], [4.941, 0.614, 5.567], [3.944, 7.154, 0.178], [3.335, 3.109, 2.826], [2.754, 8.23, 6.823], [0.635, 0.956, 0.004], [4.209, 1.569, 0.731], [2.677, 8.382, 5.28], [8.018, 4.411, 2.556], [1.292, 1.923, 2.895], [8.65, 8.569, 0.109], [3.95, 4.489, 3.174], [5.625, 5.243, 7.601], [2.017, 1.508, 6.593], [0.281, 8.762, 6.891], [3.836, 1.783, 2.168], [4.786, 1.773, 4.49], [5.072, 5.219, 6.176], [6.179, 5.936, 5.132], [7.933, 8.431, 7.665], [7.614, 2.972, 3.281], [1.813, 3.309, 2.647], [8.578, 2.296, 5.485], [4.877, 7.559, 7.921], [8.598, 2.277, 7.026], [5.747, 2.762, 5.208], [0.184, 8.173, 2.877], [4.736, 3.757, 5.853], [0.905, 6.462, 7.338], [1.53, 8.438, 2.606], [6.846, 0.51, 7.314], [8.051, 4.715, 7.124], [6.413, 6.308, 0.719], [3.135, 5.921, 0.146], [3.717, 6.003, 6.251], [2.084, 0.904, 2.112], [2.111, 3.008, 6.214], [8.367, 6.892, 2.998], [1.123, 2.901, 5.053], [6.883, 8.623, 3.485], [2.407, 7.098, 4.48], [6.65, 7.498, 1.509], [3.372, 2.454, 4.294], [1.929, 1.846, 4.298], [4.553, 1.196, 6.884], [3.347, 3.528, 5.32], [2.348, 7.272, 2.943], [7.333, 3.017, 4.811], [4.249, 8.251, 5.236], [3.034, 1.201, 8.801], [6.387, 0.295, 5.896], [8.584, 5.519, 3.271]], "N": [[8.846, 3.658, 0.248], [6.424, 2.857, 1.209], [3.691, 7.549, 2.643], [1.718, 3.85, 7.291], [0.309, 5.193, 4.443]], "Si": [[1.747, 6.302, 1.305], [8.171, 2.068, 0.66], [7.72, 4.759, 5.322], [8.894, 0.396, 5.2], [2.359, 5.398, 7.447], [7.221, 4.515, 0.841], [4.484, 4.598, 0.111], [0.808, 4.292, 1.579]]}}, "structure_relaxed_by_dft": {"cubic_cell_side_angstrom": 8.897, "positions_angstrom": {"B": [[0.249, 3.66, 7.613], [7.837, 8.442, 1.335], [6.898, 7.151, 5.798], [4.737, 7.739, 3.781], [1.398, 4.156, 4.119], [0.886, 7.523, 8.857], [5.268, 2.743, 0.201], [5.379, 0.229, 7.928], [6.269, 2.495, 2.543]], "C": [[8.052, 0.322, 2.701], [2.991, 4.709, 4.39], [5.409, 5.415, 1.417], [1.368, 7.838, 7.345], [2.994, 6.001, 5.005], [5.745, 6.377, 3.714], [6.192, 2.883, 7.755], [8.575, 1.814, 2.617], [7.205, 8.518, 4.952], [6.743, 4.306, 7.845], [4.193, 7.728, 1.427], [5.204, 0.55, 0.501], [5.262, 2.599, 6.657], [7.357, 7.083, 7.319], [1.851, 0.702, 5.158], [0.714, 1.226, 7.381], [5.109, 1.468, 3.045], [3.131, 0.887, 7.307], [4.04, 7.416, 6.66], [1.962, 1.003, 0.622], [5.065, 5.316, 2.812], [7.319, 1.893, 7.783], [6.902, 7.164, 2.983], [8.45, 6.089, 7.329], [5.489, 8.483, 1.565], [5.535, 0.046, 2.997], [6.083, 6.574, 8.124], [4.943, 0.633, 5.545], [3.941, 7.155, 0.189], [3.343, 3.106, 2.816], [2.756, 8.243, 6.832], [0.671, 0.967, 8.878], [4.231, 1.576, 0.719], [2.686, 8.388, 5.297], [7.998, 4.382, 2.546], [1.282, 1.922, 2.879], [8.639, 8.585, 0.109], [3.945, 4.502, 3.194], [5.616, 5.244, 7.609], [2.012, 1.516, 6.58], [0.279, 8.755, 6.883], [3.844, 1.781, 2.16], [4.783, 1.764, 4.48], [5.074, 5.212, 6.195], [6.187, 5.946, 5.149], [7.929, 8.437, 7.662], [7.601, 2.958, 3.26], [1.819, 3.323, 2.651], [8.567, 2.284, 5.475], [4.873, 7.563, 7.938], [8.592, 2.276, 7.026], [5.74, 2.763, 5.204], [0.19, 8.141, 2.898], [4.738, 3.753, 5.857], [0.895, 6.462, 7.323], [1.549, 8.437, 2.613], [6.846, 0.512, 7.31], [8.052, 4.71, 7.125], [6.336, 6.301, 0.746], [3.117, 5.92, 0.157], [3.735, 6.007, 6.261], [2.09, 0.907, 2.094], [2.11, 3.012, 6.194], [8.38, 6.885, 3.006], [1.114, 2.9, 5.037], [6.883, 8.604, 3.497], [2.388, 7.106, 4.522], [6.667, 7.475, 1.524], [3.376, 2.45, 4.279], [1.919, 1.846, 4.277], [4.55, 1.204, 6.874], [3.34, 3.529, 5.322], [2.38, 7.343, 3.029], [7.331, 3.013, 4.792], [4.276, 8.242, 5.247], [3.051, 1.223, 8.779], [6.418, 0.348, 5.874], [8.586, 5.486, 3.241]], "N": [[8.881, 3.689, 0.255], [6.318, 2.957, 1.23], [3.706, 7.507, 2.669], [1.725, 3.856, 7.275], [0.299, 5.189, 4.43]], "Si": [[1.731, 6.364, 1.282], [8.253, 2.049, 0.651], [7.721, 4.742, 5.325], [8.889, 0.398, 5.22], [2.356, 5.402, 7.435], [7.247, 4.441, 0.799], [4.427, 4.581, 0.088], [0.816, 4.323, 1.601]]}}, "run_times": ["melt and quenches on learned NEPs in LAMMPS, and an anneal on PET-MAD-S 1.6, 6 runs (100 atoms): 3,282 to 3,587 s each on 4 vCPUs (Intel Xeon).", "r²SCAN+rVV10 relaxation in VASP, 6 runs (100 atoms): 257 to 851 s each on 16 vCPUs (AMD EPYC, Intel Xeon).", "r²SCAN response to a field in VASP, 3 runs (100 atoms): 613 to 865 s each on 16 vCPUs (AMD EPYC, Intel Xeon).", "r²SCAN+rVV10 force constants in VASP, with no result, 2 runs: 248 to 267 s each on 16 vCPUs (Intel Xeon).", "r²SCAN+rVV10 elastic constants in VASP, 6 runs (100 atoms): 419 to 748 s each on 16 vCPUs (AMD EPYC, Intel Xeon).", "HSE06 levels in VASP, 4 runs (100 atoms): 64 to 80 s each on 16 vCPUs (AMD EPYC, Intel Xeon).", "r²SCAN optical spectrum in VASP, 4 runs (100 atoms): 165 to 298 s each on 16 vCPUs (AMD EPYC, Intel Xeon).", "r²SCAN+rVV10 force constants in VASP (100 atoms): 626 s on 16 vCPUs (AMD EPYC).", "r²SCAN response to a field in VASP, with no result: 36 s on 16 vCPUs (AMD EPYC)."]}